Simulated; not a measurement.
{"formula": "YAuO3", "space_group": "P2_1/m", "property": "phonon spectrum", "method": {"name": "harmonic phonons by finite displacements in r²SCAN", "program": "The DFT code for the forces and phonopy 4.13 for the interpolation, with our own scripts for the force constants and sums", "known_error": "In our tests of r²SCAN on insulators without moments, the highest optical frequency at Γ, without any longitudinal shift, was typically 1.3% from the measured one (91 crystals) and the entropy at 298 K 1.2% (62), with nine in ten within about 6 and 4%, but one soft polar mode was 30% too low."}, "notes": ["The force constants are from frozen waves at 8 distinct wavevectors, on a superlattice that is at least 6 Å across.", "The LO–TO splitting is from Born charges and ε∞ found by perturbation theory with r²SCAN.", "The optical frequencies at Γ are without the shift of the longitudinal modes.", "On a superlattice under 10 Å across the displacements may be off by 5% or more, since it has few of the long waves on which they rest.", "The sums over the modes are given whether or not the crystal survives to each temperature, and leave out anharmonicity and thermal expansion.", "An instability between the calculated wavevectors could be missed, as could a weak one to a uniform strain.", "The Debye temperature is that of a Debye spectrum with the same mean frequency, and can lie far from the usual one, which rests on the sound waves.", "The dispersion's lines are in the reciprocal axes of the conventional cell, and run from Γ up to the wave that doubles the primitive cell. A point with * is interpolated, which is least sure for the lowest branches, and can make a real mode imaginary. At ζ = 0 the longitudinal modes have their shift for that direction. On a superlattice under 10 Å across, a low mode with * can be off by half or more, as one was in our test of HfVGe.", "Wavevectors q are in the reciprocal axes of the conventional cell.", "The values leave out spin–orbit coupling.", "The remaining notes are on the crystal's structure and ground state.", "In our tests on compounds of Rh, Ir, Pd, Pt or Au with oxygen or a halogen, the gap in r²SCAN was typically 30 to 50% narrower than HSE06's, which may itself be too wide."], "structure": {"cell": {"a": 3.423, "b": 6.778, "c": 5.52, "beta": 91.15}, "sites": [["Y", "2e", 0.2651, 0.25, 0.506], ["Au", "2a", 0, 0, 0], ["O", "2e", 0.8178, 0.25, 0.1636], ["O", "4f", 0.2441, 0.556, 0.3236]], "relaxed_in": "r²SCAN", "starting_structure": "a calculated one from the Alexandria database"}, "values": {"has_imaginary_modes": false, "highest_frequency_cm-1": 710, "optical_frequencies_at_gamma_cm-1": [105, 114, 122, 129, 164, 170, 184, 225, 274, 275, 280, 285, 328, 330, 364, 381, 393, 438, 492, 501, 546, 546, 594, 598, 627, 627, 653], "highest_longitudinal_frequency_at_gamma_cm-1": 710, "frequencies_at_zone_boundary_cm-1": {"q = (0, 0, 1/2)": [58, 68, 78, 101, 115, 129, 142, 142, 152, 204, 205, 212, 253, 264, 323, 337, 350, 364, 370, 418, 429, 506, 537, 546, 578, 594, 611, 614, 660, 691], "q = (0, 1/2, 0)": [61, 61, 76, 76, 121, 121, 130, 130, 208, 208, 218, 218, 292, 292, 315, 315, 326, 326, 399, 399, 485, 485, 517, 517, 592, 592, 625, 625, 645, 645], "q = (1/2, 0, 0)": [66, 85, 114, 118, 140, 149, 166, 166, 186, 194, 238, 252, 294, 299, 303, 332, 367, 381, 383, 390, 440, 519, 525, 537, 590, 591, 601, 619, 622, 643], "q = (1/2, 0, 1/2)": [77, 85, 104, 119, 129, 151, 155, 181, 181, 185, 231, 240, 257, 294, 319, 344, 345, 377, 380, 416, 451, 501, 509, 550, 557, 586, 587, 597, 637, 650], "q = (0, 1/2, 1/2)": [82, 82, 96, 96, 124, 124, 128, 128, 187, 187, 208, 208, 256, 256, 318, 318, 353, 353, 401, 401, 483, 483, 510, 510, 590, 590, 628, 628, 669, 669], "q = (1/2, 1/2, 0)": [86, 86, 119, 119, 129, 129, 157, 157, 185, 185, 252, 252, 292, 292, 319, 319, 341, 341, 436, 436, 484, 484, 500, 500, 601, 601, 609, 609, 636, 636], "q = (1/2, 1/2, 1/2)": [94, 94, 111, 111, 128, 128, 160, 160, 173, 173, 248, 248, 280, 280, 303, 303, 363, 363, 436, 436, 476, 476, 506, 506, 569, 569, 602, 602, 647, 647]}, "dispersion_cm-1": {"(ζ, 0, 0)": {"ζ = 0": [0, 0, 0, 105, 122, 128, 129, 164, 170, 186, 226, 274, 275, 280, 285, 328, 361, 381, 393, 400, 438, 501, 516, 546, 554, 594, 598, 627, 653, 656], "ζ = 1/4*": [47, 55, 89, 113, 124, 149, 164, 166, 181, 202, 225, 242, 285, 289, 294, 328, 364, 382, 391, 396, 439, 505, 525, 546, 566, 594, 600, 624, 638, 648], "ζ = 1/2": [66, 85, 114, 118, 140, 149, 166, 166, 186, 194, 238, 252, 294, 299, 303, 332, 367, 381, 383, 390, 440, 519, 525, 537, 590, 591, 601, 619, 622, 643]}, "(0, ζ, 0)": {"ζ = 0": [0, 0, 0, 106, 114, 129, 130, 167, 170, 184, 225, 274, 280, 280, 285, 328, 330, 364, 381, 438, 453, 492, 501, 546, 557, 594, 627, 627, 651, 653], "ζ = 1/4*": [30, 38, 68, 93, 109, 115, 132, 169, 174, 191, 220, 259, 283, 288, 297, 324, 325, 348, 394, 407, 484, 488, 499, 536, 569, 599, 618, 636, 642, 651], "ζ = 1/2": [61, 61, 76, 76, 121, 121, 130, 130, 208, 208, 218, 218, 292, 292, 315, 315, 326, 326, 399, 399, 485, 485, 517, 517, 592, 592, 625, 625, 645, 645]}, "(0, 0, ζ)": {"ζ = 0": [0, 0, 0, 105, 118, 122, 129, 164, 170, 185, 252, 274, 275, 280, 285, 328, 340, 368, 381, 393, 438, 498, 501, 546, 589, 594, 598, 627, 653, 695], "ζ = 1/4*": [28, 45, 88, 99, 107, 121, 132, 152, 158, 197, 233, 236, 263, 272, 316, 323, 355, 366, 369, 409, 433, 502, 514, 563, 572, 595, 598, 625, 658, 693], "ζ = 1/2": [58, 68, 78, 101, 115, 129, 142, 142, 152, 204, 205, 212, 253, 264, 323, 337, 350, 364, 370, 418, 429, 506, 537, 546, 578, 594, 611, 614, 660, 691]}}, "density_of_states": {"bin_width_cm-1": 40, "percent_of_modes": [0, 4, 11, 9, 8, 6, 5, 8, 7, 4, 5, 3, 7, 3, 8, 7, 5, 0]}, "mean_frequency_cm-1": 338, "mean_frequency_by_element_cm-1": {"Y": 189, "Au": 155, "O": 449}, "debye_temperature_of_the_mean_frequency_K": 649, "widest_gap_cm-1": 0, "zero_point_energy_meV_per_atom": 62.9, "vibrational_free_energy_meV_per_atom": {"50 K": 63, "100 K": 61, "200 K": 51, "298 K": 33, "600 K": -58, "1000 K": -234}, "vibrational_entropy_J_per_K_mol_atoms": {"50 K": 1.6, "100 K": 5.5, "200 K": 13.8, "298 K": 20.8, "600 K": 36.0, "1000 K": 48.2}, "isochoric_heat_capacity_J_per_K_mol_atoms": {"50 K": 3.4, "100 K": 8.4, "200 K": 15.6, "298 K": 19.5, "600 K": 23.3, "1000 K": 24.3}, "isochoric_specific_heat_at_298_K_J_per_g_K": 0.292, "mean_on_site_force_constant_N_per_m": {"Y": 217, "Au": 457, "O": 211}, "rms_displacement_along_one_axis_at_298_K_Å": {"Y": 0.067, "Au": 0.063, "O": 0.079}, "rms_displacement_along_one_axis_at_0_K_Å": {"Y": 0.035, "Au": 0.028, "O": 0.053}, "rms_displacement_by_axis_at_298_K_Å": {"Y": {"a": 0.066, "b": 0.061, "c": 0.074}, "Au": {"a": 0.07, "b": 0.057, "c": 0.061}, "O": {"a": 0.088, "b": 0.07, "c": 0.077}}}, "ground_state": {"method": "r²SCAN", "program": "dft", "energy_above_hull_meV_per_atom": 6, "magnetic_order": "none"}, "notes_on_the_results": {"notes": ["The zone's boundary is listed only where a wave doubles the cell. The softest mode there has 77% of its kinetic energy on Y and 23% on O, and moves the atoms mostly along a. Y moves furthest.", "The spectrum has no gap wider than 6 cm⁻¹.", "The remaining notes are on the crystal's structure and ground state.", "The crystal lies 6 meV per atom above another structure of this formula, one built by analogy with a form of LaAuO₃, in space group Pbcm."]}, "run_times": {"this_property": ["r²SCAN single point (10 atoms, 256 k-points): 15 s on 4 vCPUs (AMD EPYC).", "r²SCAN single point, 82 runs: from 8 s (10 atoms, 256 k-points) to 44 s (20 atoms, 128 k-points) on 16 vCPUs, summing to 30 min.", "r²SCAN DFPT permittivity and Born charges with their ground state (10 atoms, 108 k-points, further k-points of its own for the field's response): 22 s on 16 vCPUs (AMD EPYC).", "phonopy, phonon spectrum and thermal properties from given force constants (10 atoms): 4 s on 4 vCPUs (AMD EPYC).", "phonopy, phonon density of states from given force constants (10 atoms): 2 s on 4 vCPUs (AMD EPYC).", "phonopy, phonon dispersion from given force constants (10 atoms): 1 s on 4 vCPUs (AMD EPYC).", "Together these used 8.1 vCPU-hours."]}}